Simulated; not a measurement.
{"material": "amorphous SiO₂/largely crystalline HfO₂ with an oxide layer of 50% Al and 50% W", "family": "dipole layers between amorphous silica and largely crystalline hafnia", "design": {"dopant": "Al", "codopant": "W", "share": 50}, "added_cations_1e14_per_cm2": {"Al": 3.63, "W": 3.63}, "method": "Learned potentials made this structure. NEP89 quenched the two films, and PET-MAD relaxed them, and then, with every mass set to 25 u, melted the middle of the stack at 5000 K, held it at 3200 K for 4.5 ps, cooled it to 1400 K in 9 ps and then to 100 K, and relaxed it. r²SCAN at 500 eV (PAW, Γ point, dipole correction) then relaxed it for up to 12 steps, towards 0.12 eV/Å. Atoms tagged 0 stayed where the potentials put them, and those tagged 2 moved as one body. The undoped stacks' and crystalline oxides' values were calculated beforehand in the DFT code, with the same PAW files. A threshold shift is the vacuum step of a blank, which is the same stack with a layer of HfO₂, less this stack's.", "check_against_measurements": "This method missed its check: for six elements, differences between mean shifts were 0.32 V off, where 0.25 was allowed and predicting no change gives 0.44. That supports a large change's direction, and not its size. The other quantities are unchecked. Measured with Al alone, in other stacks: +40 mV for each 10¹⁴/cm² (Suarez-Segovia et al., IEEE Electron Device Letters), and +0.12 V for 0.56 nm of its oxide (Zheng et al., IEEE Transactions on Electron Devices, 2022). No measured shift was compared for W.", "limits": "There is no silicon channel, gate metal or fixed charge, and the layer was put at the interface by hand. The potentials have no explicit long-range electrostatics. PET-MAD's energies favour large dipoles more than r²SCAN's do, so it probably exaggerates differences between layers. The slab's free faces can set its gap. The melt's height is fixed by an assumed volume for each oxide, which the added thickness mostly repeats.", "note": "This is one small glass. Its step scatters from glass to glass by 0.6 to 1.2 V, depending on the layer, so only the mean of many is a prediction. A state's shares are as the DFT code divides it among the atoms, and another division would give other shares.", "zero_of_the_shifts": "The blank only adds HfO₂ to HfO₂, which should shift nothing, yet its vacuum step lies 0.26 ± 0.05 V from that of the stack with no layer, for an unknown cause. So the zero of these shifts is unsure by about that much, and those from the blank were mostly more negative than the measured ones.", "threshold_shift_of_all_cells_V": {"mean": 0.095, "standard_error": 0.073, "cells": 124, "mean_from_the_stack_with_no_layer": 0.362}, "r2SCAN": {"vacuum_step_hafnia_less_silica_eV": -2.593, "slab_gap_eV": 2.074, "highest_filled_state_shares": {"O": 0.96, "Si": 0.03, "Hf": 0.0, "W": 0.0, "Al": 0.01}, "lowest_empty_state_shares": {"O": 0.4, "Si": 0.01, "Hf": 0.02, "W": 0.56, "Al": 0.0}, "threshold_shift_V": 1.001, "largest_force_left_eV_per_angstrom": 0.111, "dopants": {"Al": {"effective_coordination_number": 4.19, "oxygen_bond_angstrom": 1.785, "share_of_its_oxygens_on_Si": 0.18, "share_of_its_oxygens_on_Hf": 0.65}, "W": {"effective_coordination_number": 4.46, "oxygen_bond_angstrom": 1.838, "share_of_its_oxygens_on_Si": 0.16, "share_of_its_oxygens_on_Hf": 0.53}}, "Si_O_Si_bridges": 44, "oxygens_on_one_Si": 8, "O_O_bonds": 0}, "structure_from_the_learned_potentials": {"cell_angstrom": [10.5, 10.5, 30.0], "elements": "O O O Si O O Si O O Si Si Si O O Si Si O Si O Si O Si Si Si O O Si O Si O O O Si Si O O Si O O Si O O Si O O O O O O O O O O Si O Si Si O O Si O O O O O O O O Si O O O O O O O Hf Hf Hf Hf Hf Hf O Hf O Hf O O O O Hf O Hf O O O Hf O O Hf O O O O O O Hf Hf O O O O Hf Hf O O O O O O O O O O Hf O O O O O Hf Hf Hf Hf O Hf O Hf O O O O O Hf W O O O Al O W O Al O O O Al O O Al O O W O O O O W O O", "tags": "10010000100000111011110111110010001010000100001011110011000110000111010121122221211111121222112222112211111121212121211121222121221122221212122111111111111111111111111111", "positions_angstrom": [[1.354, 0.238, 13.12], [1.394, 6.51, 7.663], [8.62, 4.161, 5.406], [0.289, 6.083, 11.174], [8.257, 10.079, 8.946], [5.277, 7.773, 5.878], [3.845, 8.242, 6.446], [9.301, 0.424, 6.844], [5.607, 8.698, 9.941], [4.896, 7.31, 9.156], [1.675, 0.043, 9.032], [8.517, 4.153, 8.534], [9.757, 8.275, 7.577], [2.667, 0.768, 7.995], [7.145, 9.385, 10.162], [6.967, 1.829, 11.12], [5.798, 2.402, 12.134], [6.628, 7.547, 6.732], [4.278, 6.212, 10.127], [2.605, 0.368, 12.108], [4.054, 2.349, 10.157], [7.741, 4.146, 14.32], [4.367, 3.67, 6.449], [3.306, 8.31, 13.214], [9.523, 2.681, 17.21], [10.258, 4.5, 11.299], [8.693, 4.085, 11.426], [9.931, 6.773, 12.31], [2.022, 5.938, 6.281], [6.277, 7.185, 8.299], [7.991, 8.362, 11.027], [3.202, 4.806, 6.314], [3.911, 0.792, 6.984], [8.727, 9.536, 7.495], [6.572, 2.453, 9.672], [3.847, 7.892, 8.05], [0.681, 9.361, 13.703], [3.892, 2.138, 6.026], [4.679, 3.568, 8.038], [0.535, 7.675, 8.384], [0.061, 2.708, 6.575], [8.408, 2.468, 11.507], [7.195, 4.681, 6.076], [7.486, 8.92, 6.664], [1.434, 8.998, 8.628], [0.747, 5.16, 5.564], [0.928, 5.109, 18.984], [3.81, 9.864, 6.203], [0.101, 6.932, 9.778], [6.875, 0.239, 11.059], [7.259, 5.242, 15.349], [3.227, 1.821, 12.481], [7.202, 4.192, 7.614], [10.064, 4.243, 6.226], [7.816, 4.57, 12.754], [3.496, 5.838, 11.527], [5.148, 2.332, 8.967], [7.341, 6.294, 6.015], [0.371, 0.977, 8.83], [4.268, 2.776, 11.707], [2.169, 0.167, 10.564], [2.702, 7.331, 5.691], [9.688, 4.899, 7.677], [8.979, 2.593, 8.651], [5.714, 4.137, 5.598], [1.91, 5.915, 11.343], [3.974, 4.351, 11.966], [8.129, 4.704, 10.013], [9.943, 1.676, 7.699], [3.693, 9.682, 12.445], [5.21, 1.019, 7.98], [1.704, 8.167, 13.192], [9.983, 0.928, 24.594], [2.892, 10.337, 17.19], [9.882, 9.665, 20.956], [1.234, 3.321, 22.578], [2.986, 4.738, 23.059], [1.234, 2.075, 24.166], [8.239, 7.32, 24.169], [1.169, 9.188, 17.211], [6.486, 4.739, 23.059], [6.55, 0.338, 18.841], [3.051, 7.83, 17.258], [8.496, 3.31, 20.475], [2.812, 2.06, 20.788], [3.277, 5.838, 18.765], [2.788, 7.336, 20.206], [8.245, 8.569, 22.586], [8.81, 8.591, 16.166], [1.235, 5.848, 22.779], [9.986, 9.984, 23.072], [1.237, 8.57, 22.586], [9.716, 0.378, 19.36], [10.078, 4.424, 21.066], [9.989, 8.616, 24.548], [2.985, 8.618, 24.542], [8.235, 2.073, 24.164], [2.983, 3.371, 24.534], [6.033, 2.316, 17.697], [8.036, 8.169, 20.515], [9.984, 3.369, 24.539], [4.734, 0.6, 22.775], [6.619, 4.312, 20.826], [0.544, 7.71, 18.438], [5.033, 1.437, 19.774], [2.924, 4.93, 17.09], [4.572, 3.227, 20.505], [3.144, 0.644, 19.283], [4.737, 5.852, 22.771], [2.47, 2.479, 18.406], [6.482, 3.369, 24.53], [10.33, 2.096, 20.143], [2.983, 9.986, 23.068], [4.714, 8.384, 20.424], [2.99, 6.175, 24.587], [4.801, 9.649, 18.596], [8.237, 0.596, 22.78], [7.936, 1.516, 19.726], [3.006, 4.638, 20.769], [3.17, 9.793, 20.896], [2.984, 0.93, 24.59], [7.56, 7.611, 13.838], [1.233, 0.598, 22.781], [4.732, 3.326, 22.576], [6.484, 9.987, 23.067], [7.821, 6.623, 19.084], [6.486, 6.176, 24.586], [6.325, 7.103, 20.992], [8.241, 3.321, 22.578], [8.237, 5.849, 22.775], [1.085, 8.344, 20.415], [7.546, 7.229, 15.667], [4.733, 2.076, 24.16], [4.738, 7.322, 24.165], [9.986, 6.174, 24.591], [9.986, 4.736, 23.064], [10.147, 0.071, 17.415], [1.237, 7.321, 24.17], [9.685, 9.285, 13.236], [6.488, 8.618, 24.539], [4.98, 6.968, 18.945], [4.736, 8.574, 22.583], [6.482, 0.929, 24.588], [1.316, 3.443, 20.348], [4.244, 8.982, 16.514], [0.898, 9.295, 15.312], [1.261, 10.089, 19.251], [6.908, 2.734, 14.796], [8.719, 8.004, 12.552], [4.224, 2.7, 15.876], [5.802, 1.851, 16.033], [3.96, 6.954, 12.633], [6.242, 5.833, 19.665], [5.822, 8.114, 16.507], [8.147, 9.512, 18.97], [7.299, 0.485, 16.826], [2.76, 3.243, 16.82], [5.043, 0.197, 15.806], [4.925, 4.589, 19.07], [8.808, 10.278, 16.26], [6.4, 9.686, 20.804], [1.43, 2.705, 15.731], [9.754, 5.991, 18.69], [9.472, 0.953, 15.052], [9.453, 6.179, 16.99], [8.808, 4.41, 18.868], [9.871, 7.115, 20.442], [10.143, 2.506, 15.639], [3.797, 8.563, 14.79], [9.346, 3.776, 14.606]]}, "structure_after_r2SCAN": {"cell_angstrom": [10.5, 10.5, 30.0], "elements": "O O O Si O O Si O O Si Si Si O O Si Si O Si O Si O Si Si Si O O Si O Si O O O Si Si O O Si O O Si O O Si O O O O O O O O O O Si O Si Si O O Si O O O O O O O O Si O O O O O O O Hf Hf Hf Hf Hf Hf O Hf O Hf O O O O Hf O Hf O O O Hf O O Hf O O O O O O Hf Hf O O O O Hf Hf O O O O O O O O O O Hf O O O O O Hf Hf Hf Hf O Hf O Hf O O O O O Hf W O O O Al O W O Al O O O Al O O Al O O W O O O O W O O", "tags": "10010000100000111011110111110010001010000100001011110011000110000111010121122221211111121222112222112211111121212121211121222121221122221212122111111111111111111111111111", "positions_angstrom": [[1.462, 0.259, 13.097], [1.394, 6.51, 7.663], [8.62, 4.161, 5.406], [0.363, 6.064, 11.154], [8.257, 10.079, 8.946], [5.277, 7.773, 5.878], [3.845, 8.242, 6.446], [9.301, 0.424, 6.844], [5.617, 8.689, 9.957], [4.896, 7.31, 9.156], [1.675, 0.043, 9.032], [8.517, 4.153, 8.534], [9.757, 8.275, 7.577], [2.667, 0.768, 7.995], [7.162, 9.386, 10.151], [7.006, 1.831, 11.103], [5.858, 2.409, 12.143], [6.628, 7.547, 6.732], [4.304, 6.175, 10.09], [2.689, 0.413, 12.063], [4.081, 2.363, 10.177], [8.039, 4.261, 14.265], [4.367, 3.67, 6.449], [3.441, 8.359, 13.091], [9.932, 2.795, 17.027], [10.325, 4.485, 11.236], [8.758, 4.093, 11.376], [10.024, 6.758, 12.307], [2.022, 5.938, 6.281], [6.277, 7.185, 8.299], [8.042, 8.356, 10.976], [3.202, 4.806, 6.314], [3.911, 0.792, 6.984], [8.727, 9.536, 7.495], [6.581, 2.45, 9.665], [3.847, 7.892, 8.05], [0.798, 9.358, 13.595], [3.892, 2.138, 6.026], [4.679, 3.568, 8.038], [0.535, 7.675, 8.384], [0.061, 2.708, 6.575], [8.444, 2.487, 11.488], [7.195, 4.681, 6.076], [7.486, 8.92, 6.664], [1.434, 8.998, 8.628], [0.747, 5.16, 5.564], [1.302, 5.284, 18.781], [3.81, 9.864, 6.203], [0.139, 6.93, 9.784], [6.913, 0.238, 11.066], [7.597, 5.306, 15.362], [3.287, 1.855, 12.495], [7.202, 4.192, 7.614], [10.064, 4.243, 6.226], [7.956, 4.655, 12.709], [3.563, 5.832, 11.507], [5.148, 2.332, 8.967], [7.341, 6.294, 6.015], [0.371, 0.977, 8.83], [4.335, 2.797, 11.717], [2.191, 0.194, 10.55], [2.702, 7.331, 5.691], [9.688, 4.899, 7.677], [8.979, 2.593, 8.651], [5.714, 4.137, 5.598], [1.977, 5.892, 11.347], [4.058, 4.37, 11.99], [8.145, 4.724, 10.004], [9.943, 1.676, 7.699], [3.808, 9.737, 12.336], [5.21, 1.019, 7.98], [1.84, 8.198, 13.065], [10.332, 1.133, 24.386], [3.187, 10.508, 16.95], [10.236, 9.878, 20.756], [1.583, 3.526, 22.37], [3.336, 4.944, 22.851], [1.583, 2.281, 23.958], [8.589, 7.526, 23.961], [1.482, 9.336, 17.046], [6.835, 4.945, 22.85], [6.871, 0.532, 18.678], [3.372, 7.988, 17.168], [8.844, 3.503, 20.26], [3.14, 2.253, 20.574], [3.619, 6.062, 18.519], [3.144, 7.524, 20.035], [8.594, 8.775, 22.378], [8.985, 8.741, 16.007], [1.585, 6.054, 22.57], [10.336, 10.19, 22.864], [1.586, 8.776, 22.378], [10.045, 0.578, 19.156], [10.418, 4.644, 20.85], [10.339, 8.822, 24.34], [3.334, 8.824, 24.334], [8.584, 2.279, 23.956], [3.333, 3.576, 24.326], [6.267, 2.416, 17.553], [8.386, 8.36, 20.317], [10.334, 3.575, 24.331], [5.084, 0.806, 22.567], [6.973, 4.526, 20.616], [0.91, 7.884, 18.296], [5.369, 1.605, 19.662], [3.3, 5.115, 16.869], [4.908, 3.428, 20.289], [3.481, 0.847, 19.075], [5.086, 6.058, 22.563], [2.853, 2.674, 18.188], [6.832, 3.575, 24.322], [10.667, 2.304, 19.932], [3.332, 10.192, 22.86], [5.049, 8.581, 20.223], [3.339, 6.381, 24.379], [5.103, 9.863, 18.408], [8.586, 0.802, 22.572], [8.276, 1.716, 19.518], [3.345, 4.825, 20.576], [3.484, 9.981, 20.702], [3.334, 1.136, 24.382], [7.663, 7.639, 13.75], [1.582, 0.804, 22.573], [5.082, 3.532, 22.367], [6.834, 10.193, 22.859], [8.176, 6.793, 18.9], [6.836, 6.382, 24.378], [6.674, 7.307, 20.802], [8.59, 3.526, 22.37], [8.587, 6.055, 22.567], [1.461, 8.569, 20.227], [7.781, 7.329, 15.574], [5.083, 2.281, 23.952], [5.087, 7.528, 23.957], [10.335, 6.38, 24.383], [10.336, 4.941, 22.855], [10.446, 0.187, 17.23], [1.586, 7.527, 23.962], [9.797, 9.292, 13.143], [6.837, 8.824, 24.331], [5.339, 7.181, 18.76], [5.085, 8.78, 22.375], [6.832, 1.135, 24.38], [1.658, 3.645, 20.142], [4.519, 9.144, 16.321], [1.051, 9.245, 15.198], [1.609, 10.295, 19.051], [7.264, 2.821, 14.684], [8.822, 8.008, 12.465], [4.567, 2.838, 15.675], [6.122, 1.954, 15.867], [4.072, 6.978, 12.563], [6.578, 6.035, 19.473], [6.067, 8.244, 16.346], [8.482, 9.703, 18.794], [7.624, 0.67, 16.659], [3.116, 3.43, 16.589], [5.371, 0.297, 15.593], [5.267, 4.801, 18.867], [9.105, 10.416, 16.065], [6.74, 9.887, 20.612], [1.787, 2.889, 15.512], [10.117, 6.163, 18.536], [9.822, 1.075, 14.878], [9.845, 6.378, 16.846], [9.176, 4.567, 18.642], [10.219, 7.318, 20.264], [10.506, 2.637, 15.436], [3.986, 8.648, 14.652], [9.663, 3.918, 14.452]]}, "run_times": ["melt and quench of 2 cells with the learned potential PET-MAD, 64 runs (170 atoms): 2,884 to 5,459 s each on 4 vCPUs (AMD EPYC).", "r²SCAN relaxation, 127 runs (170 atoms): 126 to 1,342 s each on 16 vCPUs (AMD EPYC, Intel Xeon).", "HSE06 single point, 4 runs (170 atoms): 478 to 1,537 s each on 16 vCPUs (AMD EPYC, Intel Xeon)."]}